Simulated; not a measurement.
{"formula": "BaAu2SnGe", "space_group": "P4/nmm", "property": "Mössbauer parameters", "of": {"nucleus": "197Au"}, "method": {"name": "r²SCAN", "program": "dft", "known_error": "Those of linear gold(I) were 11 to 38% too small, and those of square-planar gold(III) up to 1.9 mm/s off, most of all where the measured one is near zero."}, "notes": ["Spin–orbit coupling is left out, which can move the gradients at and beside Au and Sn. In our tests it moved some heavy elements' by next to nothing, and Bi's in Bi₂Se₃ by over half.", "The line was fitted to shifts from −1.47 to +2.45 mm/s, so one outside that range may be further off."], "structure": {"origin_choice": 2, "cell": {"a": 4.764, "c": 10.833}, "sites": [["Ba", "2c", 0.25, 0.25, 0.2575], ["Au", "2a", 0.75, 0.25, 0], ["Au", "2c", 0.25, 0.25, 0.6088], ["Sn", "2c", 0.25, 0.25, 0.8673], ["Ge", "2b", 0.75, 0.25, 0.5]], "relaxed_in": "r²SCAN", "starting_structure": "a calculated one from the Open Quantum Materials Database"}, "values": {"sites": {"Au1": {"isomer_shift_mm_per_s": null, "quadrupole_splitting_mm_per_s": -0.71, "Vzz_1e21_V_per_m2": -6.71, "asymmetry": 0, "Vzz_axis": "along c"}, "Au2": {"isomer_shift_mm_per_s": null, "quadrupole_splitting_mm_per_s": 0.38, "Vzz_1e21_V_per_m2": 3.55, "asymmetry": 0, "Vzz_axis": "along c (towards a neighbouring Sn)"}}}, "ground_state": {"method": "r²SCAN", "program": "dft", "energy_above_hull_meV_per_atom": 7, "magnetic_order": "none"}, "notes_on_the_results": {"notes": ["The parameters are for atoms at rest. Velocities are for the γ ray of 77.3 keV. The splitting has the sign of eQVzz, for the ground level's tabulated quadrupole moment Q of +547 mb (Stone, IAEA, INDC(NDS)-0833, 2021). A site's number counts its element's sites in the structure's order.", "At Au1 the isomer shift comes out as +2.87 mm/s.", "At Au2 the isomer shift comes out as +3.55 mm/s.", "By Löwdin's projections in the DFT code, Au1's d orbitals hold 9.66 electrons, and dxy + dx²−y² − (dxz + dyz)/2 − dz² is +0.01, with z along the axis of Vzz; Au2's d orbitals hold 9.55 electrons, and dxy + dx²−y² − (dxz + dyz)/2 − dz² is −0.04, with z along the axis of Vzz. These counts move charge from anions to cations, so they compare only between sites with like neighbours, and to about 0.03 electron. A positive imbalance makes Vzz more positive, but uneven p orbitals, which aren't counted, often outweigh it.", "The isomer shift is against a source in Pt, from the density at the nucleus by a straight line that is fitted to the measured shifts of 12 sites. It misses those by nearly a fifth of their range, so the shift isn't given as a value."]}, "run_times": {"this_property": ["r²SCAN single point with electric field gradients (10 atoms, 1,620 k-points): 2.5 min on 4 vCPUs (Intel Xeon).", "r²SCAN single point with electric field gradients on a coarser k-mesh as a check (10 atoms, 768 k-points): 24 s on 4 vCPUs (Intel Xeon).", "r²SCAN single point (10 atoms, 384 k-points): 50 s on 4 vCPUs (Intel Xeon).", "Together these used 15 vCPU-minutes."]}}